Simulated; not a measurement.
{"formula": "SrZn2O3", "space_group": "Immm", "property": "point defect", "of": {"defect": "Pr on Sr's site"}, "method": {"name": "r²SCAN supercell at one k-point, searched from several starting structures in PBEsol, corrected for its size, and set against HSE06's band edges, with the 4f electrons of Pr held in the core, as many as Pr³⁺ has", "program": "VASP 6.6.1, with our DFT code for the band edges and the permittivity, and pydefect 0.10.1 for the correction", "known_error": "This sort of defect wasn't checked systematically, but donors' levels deeper than 0.1 eV were 0.4 eV from measured ones on average, and anion vacancies' 0.6 eV; any level at which the 4f shell of Pr gains or loses an electron is missing, and so is any charge that needs one; formation energies were 0.5 eV off for Schottky and Frenkel pairs, nearly all in halides, and a like calculation of neutral oxygen vacancies was 0.8 eV off."}, "notes": ["Charges from +1 to −1 were calculated, in a supercell of 54 atoms whose images lie 9.6 Å apart. There, at one mean-value k-point, away from Γ, VASP relaxed ten defect structures with PBEsol, and then, with r²SCAN, the best at each charge that the defect held. A relaxation stops, often at its first step in the second functional, once it is predicted to gain under 4 meV more in the first or 8 meV in the second, and that gain is counted. One that runs out of steps may have up to 50 meV left. The size correction (after Kumagai and Oba) uses a static permittivity of 13 to 31 by axis.", "The remaining notes are on the crystal's structure and ground state.", "The gap of an oxide of Zn, Cd, In or tetravalent Sn in r²SCAN is often half the real one."], "caution": "Some of these results are doubtful; see the notes after them.", "structure": {"cell": {"a": 3.322, "b": 4.261, "c": 10.433}, "sites": [["Sr", "2a", 0, 0, 0], ["Zn", "4i", 0, 0, 0.3119], ["O", "2c", 0.5, 0.5, 0], ["O", "4j", 0.5, 0, 0.1986]], "relaxed_in": "r²SCAN", "starting_structure": "a calculated one from the Open Quantum Materials Database"}, "values": {"host_band_gap_eV": 2.98, "stable_charges": [1, 0], "transition_levels": [{"charges": "+1/0", "above_valence_band_eV": 2.97, "below_conduction_band_eV": 0.01, "kind": "shallow donor"}], "formation_energy_with_fermi_level_at_valence_band_top_eV": {"+1": -1.68, "0": 1.29}, "formation_energy_with_fermi_level_in_mid_gap_eV": -0.19, "growth_for_these_energies": {"favours_the_defect": "most", "chemical_potentials_from_elements_at_0_K_eV": {"Pr": -3.99, "Sr": -2.77}, "in_equilibrium_with": ["the phases into which the crystal would decompose, in its place", "solid ZnO from the Materials Project", "solid SrZnO₂ from the Materials Project", "solid Pr₂O₃ from the Materials Project", "solid Sr₄Zn₅₁ from the Materials Project"]}}, "ground_state": {"method": "r²SCAN", "program": "our DFT code", "energy_above_hull_meV_per_atom": 33, "magnetic_order": "none"}, "notes_on_the_results": {"notes": ["Aligned by the mean electrostatic potential, HSE06's valence-band top lies 0.88 eV below r²SCAN's, and its conduction-band bottom 0.24 eV above r²SCAN's, whose gap is 1.87 eV with the supercell's settings. Unless it is said below, a deep level stays put while those edges move, so its depth changes by that edge's shift.", "The level (+1/0) is shallow: no deeper state of its electron was found by a search that began in PBEsol, and a hydrogen-like model with a calculated band mass of 0.31 free-electron masses binds it by roughly 0.01 eV.", "At a charge of +1, it has 8 O at 2.55 to 2.60 Å, where Sr had 8 O at 2.66 to 2.70 Å.", "The competing phases have Pr only as trivalent, so a real phase with another valence could raise the defect's least cost. These energies put the crystal 33 meV per atom above its competing phases of other formulas, so it is taken as level with them, which narrows the chemical potentials' range or fixes them.", "The 4f electrons of Pr are held in the core, so any band edge, level or trapping that they would bring is left out. At a charge of −1 the extra electrons spread widely from each of the search's usual starting structures that settled in PBEsol, whose conduction band lies too low. So four distorted starting structures were relaxed again at a k-point where that band lies 0.81 eV higher. None gave a settled structure with those electrons localised in the gap. A DX centre isn't ruled out.", "O₂ is taken as no richer than at 1000 K and 1 bar, and all else is at 0 K. With the Fermi level less than 1.68 eV above the valence-band top its energy is below zero, so it would form until it had pushed the Fermi level back.", "Only the nearest neighbours are listed, so longer bonds may be left out. HSE06 often makes so wide a gap too narrow, by a few tenths of an eV or, in the widest, by over 2 eV, so levels may lie further from one edge or both than is given, and one just inside the true gap may be missed. The edges' error also passes into the formation energies of charged states, and of those with a shallow or localised carrier."]}, "run_times": {"this_property": ["Our DFT code, r²SCAN single point (6 atoms, 144 k-points): 5 s on 4 vCPUs (AMD EPYC).", "Our DFT code, HSE06 single point with band energies (6 atoms, 144 k-points, bands at 1 k-point): 15 s on 16 vCPUs (AMD EPYC).", "Our DFT code, r²SCAN single point with band energies (6 atoms, 243 k-points, bands at 4 k-points): 7 s on 4 vCPUs (AMD EPYC).", "Our DFT code, r²SCAN DFPT Γ-point phonons, permittivity and Born charges with their ground state (6 atoms, 200 k-points, further k-points of its own for the field's response): 13 s on 16 vCPUs (AMD EPYC).", "pydefect, finite-size charge corrections, 9 runs: 2 to 3 s each on 4 vCPUs, summing to 24 s.", "Its runs, timed or not, include those on the perfect crystal, and any on an element, but not those behind its hull of competing phases."]}}